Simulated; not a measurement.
{"formula": "La6Ni2Ga", "space_group": "Immm", "property": "orbital make-up of the electronic states", "method": {"name": "r²SCAN, with Löwdin's projections of the states", "program": "our DFT code", "known_error": "In our tests on 61 crystals, our DFT code and VASP agreed within 0.05 eV on a centre and 1 point on a share nine times in ten, but another choice of orbitals often changes a share by 10 to 60% of itself, and typically moves a centre by 0.1 eV, or by 0.3 for an early metal's d and 0.7 for a metal's p."}, "notes": ["Our DFT code projects the states on free atoms' orbitals, made orthogonal by Löwdin's method, and our own script averages over energy, so counts and shares are approximate.", "A shell's centre is the mean energy of the middle 80% of its filled states, over all its element's atoms, and its marks are the means around their 10% and 90% points. Its count includes its share of the bonds, so a formally empty shell has one too.", "Energies are from the Fermi level, and states are counted down to −12 eV, or −17 for La 5d, Ga 4s and Ga 4p. A shell may have gaps between its marks, so its centre is a mean and needn't be a level. Weight in a distant band can pull a mark far out, and the centre too.", "Densities of states are of both spins, and are converged to about 5%, except beside narrow peaks and in dips. Those at the Fermi level are averaged over about 0.1 eV, so beside a steep edge they take in its tail.", "The rest of the states lies in shells that aren't named, such as most elements' outer s, or in no orbital, as between the atoms. Most metals' empty p shells aren't projected on, so their neighbours' counts and shares take in part of that weight.", "The d shell of La is wide enough to take in part of the neighbours' states, so its weight in the filled states and at the Fermi level can be too high.", "The f shell of La is empty in the free atom, so its count is mixed in from other states, and its weight in the filled states and at the Fermi level depends much on the projection."], "values": {"filled_shells": {"La 5d": {"electrons_per_atom": 2.3, "centre_eV": -1.53, "lower_mark_eV": -3.4, "upper_mark_eV": -0.3}, "La 4f": {"electrons_per_atom": 0.2, "centre_eV": -1.35, "lower_mark_eV": -2.7, "upper_mark_eV": -0.2}, "Ni 3d": {"electrons_per_atom": 8.8, "centre_eV": -2.26, "lower_mark_eV": -2.6, "upper_mark_eV": -1.5}, "Ga 4s": {"electrons_per_atom": 1.2, "centre_eV": -6.0, "lower_mark_eV": -6.3, "upper_mark_eV": -4.2}, "Ga 4p": {"electrons_per_atom": 2.1, "centre_eV": -1.46, "lower_mark_eV": -2.8, "upper_mark_eV": -0.5}}, "states_at_the_fermi_level_per_eV_per_atom": 0.77, "mean_states_per_eV_per_atom_in_ranges_from_the_fermi_level": {"−1.5 to 0 eV": 0.91, "−0.3 to 0 eV": 0.66, "0 to 0.3 eV": 0.98, "0 to 1.5 eV": 1.45}, "shares_at_the_fermi_level_percent": {"La 5d": 66, "La 4f": 8, "Ni 3d": 7, "Ga 4p": 4, "Ga 4s": 1, "the rest": 14}, "states_at_the_fermi_level_per_eV_per_atom_of_its_element": {"La 5d": 0.75, "La 4f": 0.093, "Ni 3d": 0.24, "Ga 4s": 0.039, "Ga 4p": 0.3}}, "structure": {"cell": {"a": 9.412, "b": 10.406, "c": 10.544}, "sites": [["La", "8l", 0, 0.3073, 0.2284], ["La", "8m", 0.1867, 0, 0.1608], ["La", "8n", 0.2961, 0.3326, 0], ["Ni", "4g", 0, 0.213, 0], ["Ni", "4i", 0, 0, 0.3621], ["Ga", "2b", 0, 0.5, 0.5], ["Ga", "2d", 0.5, 0, 0.5]], "relaxed_in": "r²SCAN", "starting_structure": "a calculated one from the Alexandria database"}, "ground_state": {"method": "r²SCAN", "program": "our DFT code", "energy_above_hull_meV_per_atom": 15, "magnetic_order": "none"}, "notes_on_the_results": {"notes": ["Within 1.5 eV of the Fermi level the density of states, per eV and atom and averaged over about 0.1 eV, is highest (1.77) at +1.40 eV. Within 1.5 eV of the Fermi level it is lowest (0.65) at −0.25 eV."]}, "run_times": {"this_property": ["Our DFT code, r²SCAN single point with density of states (18 atoms, 5×5×5 k-mesh, 10×10×10 k-mesh for the density of states): 1.9 min on 16 vCPUs (AMD EPYC)."]}}